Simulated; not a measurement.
{"capacitor": "A film of wurtzite Zn₀.₆₇Mg₀.₃₃O (0001), 8 cation planes thick, at the polar bulk's lattice, between B-ended ZrB₂(0001) electrodes", "model": "It's a periodic stack at 0 K, which starts as one domain with abrupt, coherent interfaces, though the search may move their outermost anions. One slab of the electrode joins the film's top to the next image's bottom, which shorts the capacitor. The cell's area is 27.2 Å², each plane has 3 of the film's cations, and the electrodes are strained onto it. The alloy is one ordered arrangement, with the same composition in every layer, and its rarer cations in zigzag chains of neighbours across the film, so its gap can differ from a random alloy's. Unless a change is named, the film starts stoichiometric, in whole bilayers. Polarisation is counted from the flat, layered form's, so it points to the metal-polar face.", "method": "Plane-wave PAW DFT in VASP 6.6.1 at 520 eV, with 6 irreducible k-points, Gaussian smearing of 0.15 eV and no spin. For each face the learned potential PET-MAD proposed structures, from a basin-hopping search of the registry and the outermost atoms' places, at one orientation of the electrode. Where it found several low ones, they were ranked by three DFT steps each, in a film of 6 cation planes whose middle was held as in the bulk. The whole stack's atoms and its third cell vector were then relaxed in r²SCAN+rVV10, with PET-MAD proposing the steps. Every other method is a single point on that structure. A barrier is the distance from the Fermi level to the film's band edge, extrapolated to its outermost cations along the straight line of the electrostatic potential at its middle's atoms, whose slope is the field. In a polar (001) fluorite that line is fitted with a tail from each face, which falls to 31% a plane, so its field is the one that the middle would have without the faces' distortions. r²SCAN+rVV10's edges are those of a crystal that repeats the film's middle, on a Γ-centred mesh and without spin–orbit coupling. Each other method's edges are those, moved by its difference from r²SCAN+rVV10 in the bulk. r²SCAN+rVV10, PBEsol, LDA and RPBE, whose gaps are too small, are each self-consistent in the whole stack. The values with HSE06's edges keep r²SCAN+rVV10's potential and Fermi level in the stack. The polarisation is the Berry phase of the crystal that repeats the middle, and the displacement field adds the electrons' response to the film's field, by PBEsol's optical permittivity. A layer's offset is null where it lacks a fifth or more of the bulk's anions. A contact is a pair within 1.2 times the sum of its covalent radii, and isn't a bond where anions lie between two metals.", "known_errors": "These ideal interfaces miss our marks against measured ones, which are rough, oxidised and full of defects. Our 52 barriers with HSE06's edges are a mean of 0.6 eV (28%) off, counting three that we couldn't calculate as wholly wrong, and their changes between electrodes 0.47 eV (94%), with 71% of signs right. In GaN the Fermi level always came out too near the valence band, by up to 1.2 eV. In our own tests, HSE06 in the whole stack differed from its edges alone by a mean of 0.15 eV, and by up to 0.7 (25%). An electrode twice as thick moved two stacks' barriers by up to 0.07 eV (3%), and Quantum ESPRESSO matched VASP's PBEsol barriers to a mean of 0.01 eV (under 1%). The barriers' changes on switching also miss our mark. Eight are a mean of 0.7 eV (130%) from measured ones, which is worse than guessing no change. SrRuO₃'s screening length on BaTiO₃ is 2.1 and 3.4 times two measured ones. An electrode twice as thick moved two stacks' changes by 0.05 eV (14 and 10%). Faces of nearly the same energy can have very different barriers, and the search can miss a lower one. Between HfO₂, Hf₀.₅Zr₀.₅O₂ and ZrO₂ on one electrode, beyond the usual shift between those films, 30% of the barriers differed by over 0.25 eV (14% of their mean), and the worst by 2.5 eV, which can reverse the change on switching. So such a difference may come from the face that was found, and not from the film or electrode.", "numerical_checks": "The relaxation took 7 DFT points, and left a largest force of 0.032 eV/Å. A single point with spin ended with no moment over 0.05 µB. A finer k-mesh moves PBEsol's barriers by up to 0.014 eV (0.9% of its gap), and the voltage across the film from 1.939 to 1.947 V (by 0%).", "doubts": ["Some of these results are doubtful; see the notes after them."], "the_film's_bulk": {"lattice": "stress-free", "atoms_in_its_cell": 12, "that_cell's_r²SCAN+rVV10_edges_A": [5.607, 5.609, 5.167], "angles_deg": [90.0, 90.0, 120.0], "gaps_eV": {"r²SCAN+rVV10": 2.15, "PBEsol": 1.62, "LDA": 1.66, "RPBE": 1.83, "HSE06": 3.45}, "the_polar_phase's_r²SCAN+rVV10_polarisation_across_the_film_uC_per_cm2": 82.8, "its_PBEsol_optical_permittivity": 4.1}, "the_electrodes": {"crystal": "AlB₂-type ZrB₂", "face": "B-ended ZrB₂(0001)", "r²SCAN+rVV10_bulk_a_b_c_A": [3.165, 3.165, 3.546], "principal_strains_to_fit_the_film_percent": [2.3, 2.3], "atomic_planes": 7, "atoms_in_its_first_plane": {"B": 6}}, "on_switching": {"about": "The downward state is the upward one inverted. Each polarity has its own lowest interfaces, so these include any change in their bonding or registry, which a real electrode may not follow. The effective screening length is ε₀ times the barrier's change over the displacement field's, and is negative where that bonding outweighs the imperfect screening.", "either_electrode": {"electron_barrier_with_the_polarisation_pointing_away_less_towards_it_eV": {"r²SCAN+rVV10": -2.33, "PBEsol": -1.94, "LDA": -1.92, "RPBE": -2.15, "the_methods_agree_in_sign": "yes", "PBEsol_on_a_finer_k-mesh": -1.95}, "r²SCAN+rVV10_effective_screening_length_A": -0.111}}, "polarised_upwards": {"outcome": "It stays polar, with 107% of the bulk's polarisation across its middle.", "between_the_outermost_cation_planes_A": 18.29, "barriers_at_the_bottom_and_top_eV": {"HSE06's edges on r²SCAN+rVV10's line-up": {"for_electrons": [-0.83, 1.5], "for_holes": [4.24, 1.92]}, "r²SCAN+rVV10": {"for_electrons": [-1.22, 1.11], "for_holes": [3.33, 1.0]}, "PBEsol": {"for_electrons": [-1.16, 0.78], "for_holes": [2.74, 0.8]}, "LDA": {"for_electrons": [-1.14, 0.78], "for_holes": [2.77, 0.85]}, "RPBE": {"for_electrons": [-1.17, 0.97], "for_holes": [2.97, 0.82]}, "PBEsol_on_a_finer_k-mesh": {"for_electrons": [-1.17, 0.78], "for_holes": [2.76, 0.81]}}, "upward_field_in_the_film_MV_per_cm": {"r²SCAN+rVV10": 12.7, "PBEsol": 10.6, "LDA": 10.5, "RPBE": 11.8}, "r²SCAN+rVV10_in_the_middle": {"upward_polarisation_of_its_structure_at_no_field_uC_per_cm2": 88.4, "upward_displacement_field_uC_per_cm2": 93.0, "strain_across_the_film_percent": 0.9}, "r²SCAN+rVV10_cation_planes_from_the_bottom": {"height_A": [0.0, 2.62, 5.22, 7.83, 10.43, 13.04, 15.64, 18.29], "cations'_offset_above_their_layer's_anions_A": [0.65, 0.68, 0.66, 0.65, 0.65, 0.65, 0.65, 0.69], "that_offset_in_the_bulk_A": [0.61, 0.61, 0.61, 0.61, 0.61, 0.61, 0.61, 0.61], "states_at_the_Fermi_level_per_eV_and_cation": [0.027, 0.028, 0.017, 0.0064, 0.0018, 0.00049, 0.002, 0.031], "cations'_mean_Bader_charge_e": [1.41, 1.4, 1.4, 1.4, 1.4, 1.4, 1.4, 1.31]}, "r²SCAN+rVV10_interfaces": {"bottom": {"outermost_cations_to_the_electrode's_first_plane_A": 2.41, "that_plane's_buckling_A": 0.43, "outermost_non-metals'_heights_beyond_those_cations_A": {"O": [0.64, 0.65, 0.65]}, "contacts_from_the_film_to_the_electrode": [{"pair": "O–B", "per_nm2": 11.0, "shortest_and_mean_A": [1.55, 1.56]}], "Bader_charge_of_the_electrode's_nearer_half_e_per_nm2": 5.05, "outermost_non-metals'_mean_Bader_charges_e": {"O": -1.49}, "search": "PET-MAD relaxed 192 structures, and DFT tried 4. In J/m² over the chosen one they had 0.03, 0.05, 0.00, 0.06 in r²SCAN+rVV10, roughly, and -0.27, -0.27, 0.00, 0.00 on PET-MAD."}, "top": {"outermost_cations_to_the_electrode's_first_plane_A": 2.25, "that_plane's_buckling_A": 0.06, "outermost_non-metals'_heights_beyond_those_cations_A": {"O": [-0.7, -0.69, -0.69]}, "contacts_from_the_film_to_the_electrode": [{"pair": "Zn–B", "per_nm2": 7.3, "shortest_and_mean_A": [2.2, 2.2]}, {"pair": "Mg–B", "per_nm2": 3.7, "shortest_and_mean_A": [2.39, 2.39]}], "Bader_charge_of_the_electrode's_nearer_half_e_per_nm2": -3.01, "outermost_non-metals'_mean_Bader_charges_e": {"O": -1.4}, "search": "PET-MAD relaxed 192 structures, and DFT tried 4. In J/m² over the chosen one they had 0.00, 0.01, 0.01, 0.04 in r²SCAN+rVV10, roughly, and 0.00, 0.00, 0.01, 0.08 on PET-MAD."}}, "r²SCAN+rVV10_structure": {"formula": "O24Mg8Zn16B24Zr9", "cell_A": [[5.607, 0.0, 0.0], [-2.804, 4.858, 0.0], [0.107, 3.18, 33.31]], "atoms_x_y_z_A": "B 3.73 0.01 -5.86; B -1.87 3.25 -5.86; B 0.93 1.63 -5.86; B 1.86 0.02 -5.82; B 1.86 3.25 -5.82; B -0.94 1.63 -5.82; Zr -0.01 0.02 -4.01; Zr -0.01 3.25 -4.01; Zr 2.80 1.63 -4.01; B 3.73 0.01 -2.63; B -1.88 3.26 -2.63; B 0.93 1.63 -2.63; B 1.87 0.02 -2.20; B 1.86 3.25 -2.20; B -0.94 1.64 -2.20; O -0.95 1.64 -0.65; O 1.85 3.24 -0.65; O 1.87 0.01 -0.64; Mg 5.59 0.01 -0.06; Zn -0.01 3.25 0.03; Zn 2.80 1.64 0.03; O 0.02 0.00 1.89; O 0.00 3.25 1.96; O 2.80 1.61 1.96; Zn -0.92 1.61 2.61; Mg 1.86 0.00 2.62; Zn 1.88 3.26 2.62; O 4.68 1.60 4.56; O -0.96 4.85 4.56; O 1.87 3.25 4.56; Zn 0.00 3.23 5.21; Zn 2.80 1.62 5.22; Mg 2.80 4.85 5.24; O 0.02 3.23 7.17; O 2.82 1.60 7.17; O -2.77 4.85 7.18; Mg -0.91 4.84 7.82; Zn -0.91 1.61 7.83; Zn 1.89 3.22 7.83; O -0.93 4.84 9.77; O -0.92 1.60 9.78; O 1.89 3.23 9.78; Mg -2.79 4.84 10.43; Zn 0.01 3.23 10.43; Zn 2.81 1.60 10.43; O -2.75 4.84 12.38; O 0.03 3.23 12.38; O 2.83 1.59 12.38; Zn -0.90 1.60 13.03; Zn 1.91 3.22 13.03; Mg -0.90 4.84 13.05; O -0.91 1.59 14.98; O 1.89 3.22 14.98; O -0.93 4.83 15.01; Mg 2.80 4.83 15.64; Zn 0.02 3.20 15.64; Zn 2.83 1.61 15.64; O -2.77 4.84 17.58; O 0.06 3.20 17.60; O 2.86 1.61 17.60; Mg -0.89 4.84 18.18; Zn -0.88 1.59 18.34; Zn 1.92 3.22 18.34; B -1.76 3.20 20.52; B 1.03 4.81 20.52; B 1.05 1.57 20.52; B 1.97 3.19 20.54; B -0.83 1.57 20.54; B -0.83 4.81 20.58; Zr 0.11 3.19 22.23; Zr -2.70 4.81 22.23; Zr 2.91 1.58 22.23; B -1.76 3.19 23.96; B 1.04 4.81 23.96; B 1.04 1.57 23.96; B 1.97 3.20 23.98; B -0.83 4.82 23.98; B -0.83 1.58 23.98; Zr 0.10 3.19 25.72; Zr -2.70 4.81 25.72; Zr 2.91 1.58 25.72"}}, "notes_on_the_results": {"doubts": ["In this stack, in r²SCAN+rVV10 a band edge at a face is past the Fermi level, so carriers have spilled into the film. "]}, "run_times": ["r²SCAN+rVV10 relaxation of the film's bulk crystal in VASP (12 atoms): 1,563 s on 32 vCPUs (AMD EPYC).", "r²SCAN+rVV10, PBEsol, LDA, RPBE, TASK band edges of the film's bulk crystal in VASP (12 atoms): 233 s on 32 vCPUs (AMD EPYC).", "HSE06 band edges of the film's bulk crystal in VASP (12 atoms): 1,247 s on 32 vCPUs (AMD EPYC).", "r²SCAN+rVV10 Berry phases and PBEsol optical permittivity of the film's bulk crystal in VASP (12 atoms): 594 s on 32 vCPUs (AMD EPYC).", "r²SCAN+rVV10 relaxation of an electrode's bulk crystal in VASP (3 atoms): 338 s on 16 vCPUs (AMD EPYC).", "search for an interface's structure with the learned potential PET-MAD, 2 runs (57 atoms): 256 to 257 s each on 32 vCPUs (AMD EPYC).", "first relaxation of a capacitor with the learned potential PET-MAD, 8 runs (69 to 81 atoms): 12 to 17 s each on 8 vCPUs (AMD EPYC, Intel Xeon).", "r²SCAN+rVV10 relaxation of a capacitor in VASP, with steps from PET-MAD, 8 runs (69 to 81 atoms): 871 to 3,098 s each on 32 vCPUs (AMD EPYC, Intel Xeon).", "r²SCAN+rVV10 single point of a capacitor in VASP, with Bader charges by critic2 (81 atoms): 935 s on 32 vCPUs (AMD EPYC).", "PBEsol, LDA, RPBE single points of a capacitor in VASP (81 atoms): 871 s on 32 vCPUs (AMD EPYC).", "PBEsol single point of a capacitor in VASP (81 atoms): 746 s on 32 vCPUs (AMD EPYC).", "r²SCAN+rVV10 single point of a capacitor with spin in VASP (81 atoms): 1,937 s on 32 vCPUs (Intel Xeon).", "r²SCAN+rVV10 band edges and Berry phase of a crystal that repeats the film's middle in VASP (12 atoms): 71 s on 32 vCPUs (Intel Xeon)."]}